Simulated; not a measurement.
{"formula": "K3CePa3Se8", "space_group": "R-3m", "property": "electric field gradients and quadrupole couplings", "method": {"name": "r²SCAN+rVV10", "program": "dft", "known_error": "In our tests on 74 crystals, none a known magnet or with a U, 83 quadrupole couplings lay typically 10% from the measured ones, but small ones can be far off, and in four salts with nearly degenerate d orbitals Fe's Mössbauer splittings were mostly 1.6 to 3 times too large."}, "notes": ["The gradients are for atoms at rest. Vzz is the tensor's principal value of largest size. A coupling is the size of eQVzz/h, for the isotope's tabulated quadrupole moment Q (Stone, IAEA, INDC(NDS)-0833, 2021). A site's number counts its element's sites in the structure's order.", "Spin–orbit coupling is left out, which can move the gradients at and beside Ce and Pa. In our tests it moved some heavy elements' by next to nothing, and Bi's in Bi₂Se₃ by over half.", "The gradients are those of the magnetic state, whose order, uneven filling of the orbitals or slight distortion can give a site a gradient or an asymmetry that the structure's symmetry forbids. Where it makes a site's atoms differ, the largest is given. An NQR line leaves out the hyperfine field of that order, which would split it.", "The remaining notes are on the crystal's structure and ground state.", "Few compounds of Pa have been made, so a missing competing phase is likelier than usual.", "r²SCAN leaves the 4f electron of trivalent Ce at the Fermi level, which can make an insulator a metal. A partly filled 4f shell has several states in r²SCAN, and a calculation can end in one that is up to 0.1 eV per atom above the lowest.", "A partly filled 5f shell has several states in r²SCAN, and a calculation can end in one that is up to 0.1 eV per atom above the lowest, with another gap and another ranking of the magnetic orders.", "r²SCAN puts the filled 5f levels of protactinium too high and the empty ones too low, which can close a gap, and then makes its magnetic order unreliable.", "r²SCAN+rVV10 can give a metal moments that are too large, or that the real one lacks, and can choose the wrong order."], "caution": "Some of these results are doubtful; see the notes after them.", "structure": {"cell": {"a": 8.426, "c": 23.007}, "sites": [["K", "9d", 0.5, 0, 0.5], ["Ce", "3a", 0, 0, 0], ["Pa", "9e", 0.5, 0, 0], ["Se", "6c", 0, 0, 0.2618], ["Se", "18h", 0.1628, 0.8372, 0.596]], "relaxed_in": "r²SCAN+rVV10", "starting_structure": "a calculated one from the Alexandria database"}, "values": {"sites": {"K": {"Vzz_1e21_V_per_m2": -1.1, "asymmetry": 0.44, "Vzz_axis": "at 44° to its shortest bond (to Se)", "isotope": "39K", "quadrupole_coupling_size_MHz": 1.61, "highest_NQR_line_MHz": 0.829}, "Ce": {"Vzz_1e21_V_per_m2": null}, "Pa": {"Vzz_1e21_V_per_m2": null}, "Se1": {"Vzz_1e21_V_per_m2": -0.59, "asymmetry": 0.0}, "Se2": {"Vzz_1e21_V_per_m2": -1.23, "asymmetry": 0.08}}}, "ground_state": {"method": "r²SCAN+rVV10", "program": "dft", "energy_above_hull_meV_per_atom": 63, "magnetic_order": "ferromagnetic"}, "notes_on_the_results": {"notes": ["In 10²¹ V/m², Vzz comes out as +3.11 (asymmetry 0.00) at Ce and −9.46 (asymmetry 0.48) at Pa. That isn't given as a value, since the f shell may be partly filled, and this calculation can't be relied on for which of its orbitals are filled.", "At Se1 and Se2, a coarser mesh of k-points may change the gradient by up to a quarter, or by 0.04 × 10²¹ V/m² where it is small.", "The remaining notes are on the crystal's structure and ground state.", "The ground state's moments on protactinium are the spins alone, without the orbital moments that spin–orbit coupling brings. The real moments on protactinium, and their order, may be quite different, or they may vanish.", "Spin–orbit coupling takes the ground state's density of states at the Fermi level from 0.47 to 0.61 per eV per atom."]}, "run_times": {"this_property": ["r²SCAN+rVV10 single point with electric field gradients, 2 runs (15 atoms, spin-polarised): 5.3 min (432 k-points) and 13 min (6×6×6 k-mesh) on 16 vCPUs (Intel Xeon)."]}}